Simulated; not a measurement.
{"formula": "Ca6CuZn5", "space_group": "Cmmm", "property": "relaxed structure and formation energy", "method": {"name": "r²SCAN", "program": "dft", "known_error": "On alloys and other crystals with few anions or none in our tests, it missed measured formation enthalpies by 0.05 eV per atom and volumes by 1.5% on average. Its competing phases and elements may have used any of our builds. Put on one zero, their energies agreed within 0.13 meV per atom in nine of ten, but about one magnetic run in fifty ended in another state."}, "notes": ["A learned potential took the relaxation's first steps, and DFT finished it. No distortion of lower symmetry was looked for, except any that an order of spins or orbitals brings, so the crystal may be unstable against one.", "The hull is built from a list of measured and predicted phases of these elements, in the same method. Most of those were relaxed by a learned potential and then loosely by DFT, which in a few left the potential's cell as it was.", "In our tests the cohesive energies of 22 transition metals missed by 0.4 eV per atom on average, and a compound carries its elements' errors in proportion.", "The states at the Fermi level are averaged over about 0.1 eV.", "A label such as Ca1 counts that element's sites, in the structure's order.", "The formation energy is relative to fcc Ca, fcc Cu and hcp Zn.", "Our list of phases has no other structure of this formula, so none was compared."], "values": {"formation_energy_eV_per_atom": -0.183, "energy_above_hull_meV_per_atom": 45, "cohesive_energy_eV_per_atom": 2.16, "band_gap_eV": 0.0, "states_at_fermi_level_per_eV_per_atom": 0.62, "unenhanced_sommerfeld_coefficient_mJ_per_K2_per_mol_of_atoms": 1.45, "density_g_per_cm3": 3.64, "volume_Å3_per_atom": 23.99, "magnetic_order": "none", "dimensions_of_bonding": 3, "is_polar": false, "nearest_neighbours_Å": {"Ca–Cu": 3.11, "Ca–Zn": 3.11}, "neighbours": {"Ca1": "2 Cu at 3.13 Å, 6 Zn (2 at 3.17, 2 at 3.18 and 2 at 3.19 Å) and 6 Ca (1 at 3.55, 4 at 3.61 and 1 at 3.70 Å)", "Ca2": "7 Zn at 3.11 to 3.18 Å, 1 Cu at 3.11 Å and 6 Ca at 3.60 to 3.69 Å", "Cu": "8 Ca (4 at 3.11 and 4 at 3.13 Å) [cube]", "Zn1": "8 Ca (4 at 3.13 and 4 at 3.17 Å)", "Zn2": "8 Ca (2 at 3.11, 4 at 3.14 and 2 at 3.19 Å)", "Zn3": "8 Ca (4 at 3.16 and 4 at 3.18 Å)"}, "shortest_distances_of_other_pairs_Å": {"Zn–Zn": 3.53, "Cu–Zn": 3.63}, "lowest_mixture_of_other_formulas": [{"formula": "CaZn", "space_group": "Pnma", "share_of_atoms": 0.722, "formation_energy_eV_per_atom": -0.252, "structure_is_by_analogy": true}, {"formula": "Ca3Cu2Zn2", "space_group": "Pbcm", "share_of_atoms": 0.194, "formation_energy_eV_per_atom": -0.201, "structure_is_by_analogy": true}, {"formula": "Ca2Cu", "space_group": "Pnma", "share_of_atoms": 0.083, "formation_energy_eV_per_atom": -0.084, "structure_is_from": "the Materials Project"}], "energy_above_that_mixture_meV_per_atom": 45}, "structure": {"cell": {"a": 5.142, "b": 15.435, "c": 7.254}, "sites": [["Ca", "4k", 0, 0, 0.245], ["Ca", "8n", 0, 0.3357, 0.2479], ["Cu", "2b", 0.5, 0, 0], ["Zn", "2c", 0.5, 0, 0.5], ["Zn", "4i", 0, 0.1717, 0], ["Zn", "4j", 0, 0.1672, 0.5]], "relaxed_in": "r²SCAN", "before_relaxation": {"source": "a calculated one from the Alexandria database", "space_group": "Cmmm", "cell": {"a": 5.228, "b": 15.647, "c": 7.219}, "sites": [["Ca", "4k", 0, 0, 0.2456], ["Ca", "8n", 0, 0.3354, 0.2481], ["Cu", "2b", 0.5, 0, 0], ["Zn", "2c", 0.5, 0, 0.5], ["Zn", "4i", 0, 0.1702, 0], ["Zn", "4j", 0, 0.1665, 0.5]]}}, "notes_on_the_results": {"notes": ["The relaxed crystal is itself among the listed phases, one from Alexandria.", "No lower state came from starting with parallel or opposed spins."]}, "run_times": {"relaxation_and_ground_state": ["The learned potential PET-MAD, first guess at the structure, which DFT may not use (12 atoms): 13 s on 4 vCPUs (AMD EPYC).", "r²SCAN single point, 2 runs (12 atoms): 15 s (144 k-points, light settings) and 30 s (48 k-points, spin-polarised) on 4 vCPUs (AMD EPYC).", "r²SCAN single point, 9 runs (12 atoms): from 9 s to 29 s (both of those: 144 k-points, spin-polarised, light settings) on 16 vCPUs (AMD EPYC), summing to 2.0 min.", "r²SCAN relaxation (12 atoms, 144 k-points, 4 steps): 12 s on 16 vCPUs (AMD EPYC).", "r²SCAN single point with band energies (12 atoms, 160 k-points, bands at 152 k-points): 19 s on 16 vCPUs (AMD EPYC).", "Together these used 44 vCPU-minutes."]}}